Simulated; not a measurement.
{"formula": "NaEuS2", "space_group": "R-3m", "property": "magnetic ground state among collinear orders", "method": {"name": "r²SCAN", "program": "dft", "known_error": "On compounds whose moments are Eu's in our tests, it told rightly whether a magnet has a net moment or is an antiferromagnet in 40 of 65, gave a net moment to 25 of the 51 antiferromagnets, and gave moments to all 6 that have no magnetic order. Its competing phases and elements may have used one too. Put on one zero, their energies agreed within 0.13 meV per atom in nine of ten, but about one magnetic run in fifty ended in another state."}, "notes": ["The moments are spins alone, and a site's is that within a sphere whose radius is about 0.4 of its atom's shortest bond.", "The polarisation is averaged over about 0.1 eV.", "r²SCAN can make the volume of a compound of divalent Eu 5% too small. It also binds trivalent Eu too weakly, by about 0.6 eV for each Eu atom beyond its usual error, in our test against measurement.", "r²SCAN can choose the wrong magnetic order in a metal."], "caution": "Some of these results are doubtful; see the notes after them.", "structure": {"cell": {"a": 4.108, "c": 19.548}, "sites": [["Na", "3a", 0, 0, 0], ["Eu", "3b", 0, 0, 0.5], ["S", "6c", 0, 0, 0.2437]], "relaxed_in": "r²SCAN", "starting_structure": "a calculated one from the Materials Project"}, "values": {"magnetic_order": "ferromagnetic", "kind_of_order_is_decided_in_this_method": false, "net_moment_μB_per_formula_unit": 6.0, "magnetisation_T": 0.73, "site_moments_μB": {"Eu": 6.32, "S": -0.18}, "spin_polarisation_at_fermi_level_percent": 100, "whole_band_gap_of_the_insulating_spin_eV": 3.65, "list_of_orders": [{"order": "parallel spins", "energy_meV_per_magnetic_atom": 0}, {"order": "spins opposed in none of the Eu–Eu pairs at 4.11 Å, all at 6.94 Å and none at 7.12 Å", "energy_meV_per_magnetic_atom": 3.3}, {"order": "spins opposed in 1/3 of the Eu–Eu pairs at 4.11 Å, 1/6 at 6.94 Å and 2/3 at 7.12 Å", "energy_meV_per_magnetic_atom": 22}, {"order": "spins opposed in 2/3 of the Eu–Eu pairs at 4.11 Å, 2/3 at 6.94 Å and 2/3 at 7.12 Å", "energy_meV_per_magnetic_atom": 31}]}, "ground_state": {"method": "r²SCAN", "program": "dft", "energy_above_hull_meV_per_atom": 38}, "notes_on_the_results": {"notes": ["By their coarse meshes of k-points, the list's energies can be several meV off.", "Learned potentials relaxed some other structures of this formula and put them higher, and DFT didn't calculate them, so one may still be lower.", "Its Eu has a moment of about 6 μB, which marks it as trivalent, or nearly so. The real trivalent ion has no moment in its ground state, since its orbital moment, which is left out here, cancels its spin. r²SCAN also puts its one empty majority-spin 4f level at or just above the Fermi level, which closes any real gap or makes it far too narrow.", "The magnetic order is undecided, since the lowest states are too close to rank with confidence. One of them has opposed spins and no net moment, and the values are for another.", "This is the lowest state found from 11 collinear starts. The list's distances and energies, per Eu, are from rougher runs with fewer k-points, on the structure relaxed from parallel spins. With the full k-points, and relaxed only where that promised a gain, the best other state lies 3.0 meV per Eu higher. The list leaves out further states, from +32 up.", "It is a half-metal, with its gap in the minority spin. r²SCAN puts europium's filled 4f states too high, which often closes a gap, and then makes its magnetic order and spin polarisation unreliable. In that functional the crystal's electrons nearly fill whole bands, so the real one may well be a semiconductor."]}}